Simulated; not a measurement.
{"formula": "SrMg3Al2", "space_group": "C2/m", "property": "electric field gradients and quadrupole couplings", "method": {"name": "r²SCAN", "program": "dft", "known_error": "In our tests on 74 crystals, 83 quadrupole couplings of various elements lay typically 10% from the measured ones, and within 25% four times in five, though small ones can be far off."}, "notes": ["The gradients are for atoms at rest. Vzz is the tensor's principal value of largest size. A coupling is the size of eQVzz/h, for the isotope's tabulated quadrupole moment Q (Stone, IAEA, INDC(NDS)-0833, 2021). A site's number counts its element's sites in the structure's order."], "caution": "Some of these results are doubtful; see the notes after them.", "structure": {"cell": {"a": 16.724, "b": 4.631, "c": 8.763, "beta": 115.21}, "sites": [["Sr", "4i", 0.1506, 0, 0.0694], ["Mg", "4i", 0.0379, 0, 0.3634], ["Mg", "4i", 0.3177, 0, 0.5462], ["Mg", "4i", 0.4049, 0, 0.3113], ["Al", "4i", 0.1901, 0, 0.689], ["Al", "4i", 0.4795, 0, 0.8432]], "relaxed_in": "r²SCAN", "starting_structure": "a calculated one from the Alexandria database"}, "values": {"sites": {"Sr": {"Vzz_1e21_V_per_m2": 1.33, "asymmetry": 0.66, "isotope": "87Sr", "quadrupole_coupling_size_MHz": 9.8, "highest_NQR_line_MHz": 1.57}, "Mg1": {"Vzz_1e21_V_per_m2": 1.08, "asymmetry": 0.46, "isotope": "25Mg", "quadrupole_coupling_size_MHz": 5.19, "highest_NQR_line_MHz": 1.5}, "Mg2": {"Vzz_1e21_V_per_m2": -0.39, "asymmetry": 0.31, "isotope": "25Mg", "quadrupole_coupling_size_MHz": 1.88, "highest_NQR_line_MHz": 0.553}, "Mg3": {"Vzz_1e21_V_per_m2": 1.72, "asymmetry": 0.33, "isotope": "25Mg", "quadrupole_coupling_size_MHz": 8.27, "highest_NQR_line_MHz": 2.43}, "Al1": {"Vzz_1e21_V_per_m2": 1.0, "asymmetry": 0.15, "Vzz_axis": "at 56° to its shortest bond (to Mg)", "isotope": "27Al", "quadrupole_coupling_size_MHz": 3.55, "highest_NQR_line_MHz": 1.06}, "Al2": {"Vzz_1e21_V_per_m2": -1.15, "asymmetry": 0.2, "Vzz_axis": "towards a neighbouring Al", "isotope": "27Al", "quadrupole_coupling_size_MHz": 4.08, "highest_NQR_line_MHz": 1.22}}}, "ground_state": {"method": "r²SCAN", "program": "dft", "energy_above_hull_meV_per_atom": 48, "magnetic_order": "none"}, "notes_on_the_results": {"notes": ["At Al1, a coarser mesh of k-points changes the gradient by 6%.", "By Löwdin's projections, Al1's p orbital along the axis of Vzz holds 1.06 electrons, and the two across it 1.14 each on average; Al2's p orbital along the axis of Vzz holds 1.04 electrons, and the two across it 1.02 each on average. These counts move charge from anions to cations, so they compare only between sites with like neighbours, and to about 0.03 electron. In our tests an imbalance of under 0.2 electron followed the gradient poorly.", "At Sr, Mg1, Mg2 and Mg3, a coarser mesh of k-points may change the gradient by up to a quarter, or by 0.04 × 10²¹ V/m² where it is small."]}, "run_times": {"this_property": ["r²SCAN single point with electric field gradients, 2 runs (12 atoms): 11 s (324 k-points) and 18 s (768 k-points) on 16 vCPUs (AMD EPYC).", "r²SCAN single point (12 atoms, 324 k-points): 13 s on 16 vCPUs (AMD EPYC).", "Together these used 11 vCPU-minutes."]}}